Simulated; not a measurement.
{"series": "The ions of MoOₙEt, in the gas", "what_changes": "the number of O ligands, n", "about": "These values are gathered from the members' own records, and the series may have further members that aren't given here. A pair of members is compared in the methods that have both. The methods disagree on it if two put it in opposite orders, each by more than any stated margin, and it's otherwise too close to tell if one is within that margin. Signs are counted likewise. A percentage is null where the mean size is within the margin. Agreement between methods doesn't show that they're right.", "quantities": [{"quantity": "the vertical ionisation energy, in eV", "methods_and_checks": ["Single points in PySCF, in a triple-zeta basis with diffuse functions (quadruple zeta for CCSD(T)), on ωB97X-D3(BJ) structures, with a shared spin–orbit shift and, unless the value is vertical, zero-point energy. A member may never have been made. The check that follows covers only the members that are marked as within it. On 24 measured vertical ionisation energies of transition metals' compounds (d⁰ and d¹⁰ halides and oxides, metallocenes and two carbonyls), ωB97M-V is off by a mean of 0.22 eV (2.3%), which passes the limit of 5% that was set beforehand, as do its trends."], "members": [{"member": "MoEt", "ωB97M-V": 6.97, "PBE0-D3(BJ)": 7.15, "r²SCAN-D4": 7.35, "B2GP-PLYP-D3(BJ)": 7.08, "CCSD(T)": 7.18}, {"member": "Mo(O)Et", "ωB97M-V": 7.24, "PBE0-D3(BJ)": 7.33, "r²SCAN-D4": 7.4, "B2GP-PLYP-D3(BJ)": 7.2, "CCSD(T)": 7.3}, {"member": "MoO2Et", "note": "MoO2Et has 1 further Mo–H contact at a bonding distance (2.01 Å).", "ωB97M-V": 8.43, "PBE0-D3(BJ)": 8.41, "r²SCAN-D4": 8.28, "B2GP-PLYP-D3(BJ)": 8.05, "CCSD(T)": 8.24}], "agreement": {"margin": 0.05, "all methods": {"on_each_member's_sign": {"agree": 3, "disagree": 0}, "on_each_pair's_order": {"agree": 2, "disagree": 0, "too_close_to_tell": 1}}, "PBE0-D3(BJ) against ωB97M-V": {"on_each_member's_sign": {"agree": 3, "disagree": 0}, "on_each_pair's_order": {"agree": 3, "disagree": 0}, "mean_difference": 0.0833, "mean_absolute_difference_as_percent_of_the_mean_size": 1.3, "mean_absolute_difference_in_changes_between_members_as_percent_of_their_mean_size": 13.7}, "r²SCAN-D4 against ωB97M-V": {"on_each_member's_sign": {"agree": 3, "disagree": 0}, "on_each_pair's_order": {"agree": 2, "disagree": 0, "too_close_to_tell": 1}, "mean_difference": 0.13, "mean_absolute_difference_as_percent_of_the_mean_size": 3.0, "mean_absolute_difference_in_changes_between_members_as_percent_of_their_mean_size": 36.3}, "B2GP-PLYP-D3(BJ) against ωB97M-V": {"on_each_member's_sign": {"agree": 3, "disagree": 0}, "on_each_pair's_order": {"agree": 3, "disagree": 0}, "mean_difference": -0.103, "mean_absolute_difference_as_percent_of_the_mean_size": 2.3, "mean_absolute_difference_in_changes_between_members_as_percent_of_their_mean_size": 33.6}, "CCSD(T) against ωB97M-V": {"on_each_member's_sign": {"agree": 3, "disagree": 0}, "on_each_pair's_order": {"agree": 3, "disagree": 0}, "mean_difference": 0.0267, "mean_absolute_difference_as_percent_of_the_mean_size": 2.0, "mean_absolute_difference_in_changes_between_members_as_percent_of_their_mean_size": 27.4}}}, {"quantity": "the adiabatic ionisation energy, in eV", "methods_and_checks": ["Single points in PySCF, in a triple-zeta basis with diffuse functions (quadruple zeta for CCSD(T)), on ωB97X-D3(BJ) structures, with a shared spin–orbit shift and, unless the value is vertical, zero-point energy. A member may never have been made. Each ion has the lowest form that any start reached. Other isomers weren't searched for, and may lie lower. The check that follows covers only the members that are marked as within it. On 23 measured adiabatic ionisation energies of transition metals' compounds (small oxides, carbonyls, Cp compounds and three monofluorides), ωB97M-V is off by a mean of 0.22 eV (2.9%), which passes the limit of 5% that was set beforehand, as do its trends."], "members": [{"member": "MoEt", "note": "MoEt⁺ has 1 new Mo–C contact at a bonding distance (2.40 Å) and 1 new Mo–H contact at a bonding distance (1.95 Å). So this value isn't comparable with an intact ion's.", "ωB97M-V": 6.5, "PBE0-D3(BJ)": 6.65, "r²SCAN-D4": 6.77, "B2GP-PLYP-D3(BJ)": 6.59, "CCSD(T)": 6.65}, {"member": "Mo(O)Et", "note": "Mo(O)Et⁺ has 1 new Mo–H contact at a bonding distance (1.86 Å). So this value isn't comparable with an intact ion's. The methods disagree on the spin of Mo(O)Et⁺: the triplet is lower in PBE0-D3(BJ) and r²SCAN-D4, by up to 0.12 eV. The relaxed Mo(O)Et⁺ is taken as the singlet in every method.", "ωB97M-V": 7.03, "PBE0-D3(BJ)": 7.31, "r²SCAN-D4": 7.34, "B2GP-PLYP-D3(BJ)": 7.05, "CCSD(T)": 7.15}, {"member": "MoO2Et", "note": "MoO2Et has 1 further Mo–H contact at a bonding distance (2.01 Å).", "ωB97M-V": 8.26, "PBE0-D3(BJ)": 8.24, "r²SCAN-D4": 8.18, "B2GP-PLYP-D3(BJ)": 7.99, "CCSD(T)": 8.15}], "agreement": {"margin": 0.05, "all methods": {"on_each_member's_sign": {"agree": 3, "disagree": 0}, "on_each_pair's_order": {"agree": 3, "disagree": 0}}, "PBE0-D3(BJ) against ωB97M-V": {"on_each_member's_sign": {"agree": 3, "disagree": 0}, "on_each_pair's_order": {"agree": 3, "disagree": 0}, "mean_difference": 0.137, "mean_absolute_difference_as_percent_of_the_mean_size": 2.1, "mean_absolute_difference_in_changes_between_members_as_percent_of_their_mean_size": 17.0}, "r²SCAN-D4 against ωB97M-V": {"on_each_member's_sign": {"agree": 3, "disagree": 0}, "on_each_pair's_order": {"agree": 3, "disagree": 0}, "mean_difference": 0.167, "mean_absolute_difference_as_percent_of_the_mean_size": 3.0, "mean_absolute_difference_in_changes_between_members_as_percent_of_their_mean_size": 22.2}, "B2GP-PLYP-D3(BJ) against ωB97M-V": {"on_each_member's_sign": {"agree": 3, "disagree": 0}, "on_each_pair's_order": {"agree": 3, "disagree": 0}, "mean_difference": -0.0533, "mean_absolute_difference_as_percent_of_the_mean_size": 1.7, "mean_absolute_difference_in_changes_between_members_as_percent_of_their_mean_size": 20.5}, "CCSD(T) against ωB97M-V": {"on_each_member's_sign": {"agree": 3, "disagree": 0}, "on_each_pair's_order": {"agree": 3, "disagree": 0}, "mean_difference": 0.0533, "mean_absolute_difference_as_percent_of_the_mean_size": 1.7, "mean_absolute_difference_in_changes_between_members_as_percent_of_their_mean_size": 14.8}}}, {"quantity": "the adiabatic electron affinity, in eV", "methods_and_checks": ["Single points in PySCF, in a triple-zeta basis with diffuse functions (quadruple zeta for CCSD(T)), on ωB97X-D3(BJ) structures, with a shared spin–orbit shift and, unless the value is vertical, zero-point energy. A member may never have been made. Each ion has the lowest form that any start reached. Other isomers weren't searched for, and may lie lower. The check that follows covers only the members that are marked as within it. On 36 measured adiabatic electron affinities of transition metals' compounds (mostly oxides and carbonyls, with only two halides), ωB97M-V is off by a mean of 0.20 eV (9.8%), which passes the limit of 12% that was set beforehand, as do its trends."], "members": [{"member": "MoEt", "note": "In the reference determinant of B2GP-PLYP-D3(BJ), MoEt⁻ is a mixture of spins (⟨S²⟩ is 6.59, against 6.00 for a pure quintet), which makes B2GP-PLYP-D3(BJ) less sure.", "ωB97M-V": 0.58, "PBE0-D3(BJ)": 0.33, "r²SCAN-D4": 0.33, "B2GP-PLYP-D3(BJ)": 0.43, "CCSD(T)": 0.63}, {"member": "Mo(O)Et", "note": "The methods disagree on the spin of Mo(O)Et⁻: the quintet is lower in PBE0-D3(BJ) and r²SCAN-D4, by up to 0.18 eV. The relaxed Mo(O)Et⁻ is taken as the triplet in every method. In the reference determinant of B2GP-PLYP-D3(BJ), Mo(O)Et⁻ is a mixture of spins (⟨S²⟩ is 2.22, against 2.00 for a pure triplet), which makes B2GP-PLYP-D3(BJ) less sure.", "ωB97M-V": 1.03, "PBE0-D3(BJ)": 0.81, "r²SCAN-D4": 0.77, "B2GP-PLYP-D3(BJ)": 0.93, "CCSD(T)": 1.08}, {"member": "MoO2Et", "note": "MoO2Et has 1 further Mo–H contact at a bonding distance (2.01 Å). MoO2Et⁻ has 1 stretched or broken C–H bond (2.46 Å). So this value isn't comparable with an intact ion's.", "ωB97M-V": 2.73, "PBE0-D3(BJ)": 2.59, "r²SCAN-D4": 2.6, "B2GP-PLYP-D3(BJ)": 2.7, "CCSD(T)": 2.76}], "agreement": {"margin": 0.05, "all methods": {"on_each_member's_sign": {"agree": 3, "disagree": 0}, "on_each_pair's_order": {"agree": 3, "disagree": 0}}, "PBE0-D3(BJ) against ωB97M-V": {"on_each_member's_sign": {"agree": 3, "disagree": 0}, "on_each_pair's_order": {"agree": 3, "disagree": 0}, "mean_difference": -0.203, "mean_absolute_difference_as_percent_of_the_mean_size": 14.1, "mean_absolute_difference_in_changes_between_members_as_percent_of_their_mean_size": 5.1}, "r²SCAN-D4 against ωB97M-V": {"on_each_member's_sign": {"agree": 3, "disagree": 0}, "on_each_pair's_order": {"agree": 3, "disagree": 0}, "mean_difference": -0.213, "mean_absolute_difference_as_percent_of_the_mean_size": 14.7, "mean_absolute_difference_in_changes_between_members_as_percent_of_their_mean_size": 6.0}, "B2GP-PLYP-D3(BJ) against ωB97M-V": {"on_each_member's_sign": {"agree": 3, "disagree": 0}, "on_each_pair's_order": {"agree": 3, "disagree": 0}, "mean_difference": -0.0933, "mean_absolute_difference_as_percent_of_the_mean_size": 6.5, "mean_absolute_difference_in_changes_between_members_as_percent_of_their_mean_size": 5.6}, "CCSD(T) against ωB97M-V": {"on_each_member's_sign": {"agree": 3, "disagree": 0}, "on_each_pair's_order": {"agree": 3, "disagree": 0}, "mean_difference": 0.0433, "mean_absolute_difference_as_percent_of_the_mean_size": 3.0, "mean_absolute_difference_in_changes_between_members_as_percent_of_their_mean_size": 0.9}}}, {"quantity": "the peak of the total cross section for ionisation by electrons, in Å²", "methods_and_checks": ["The binary-encounter-Bethe (BEB) model, on PySCF's Hartree–Fock orbitals with its threshold moved to DFT's ionisation energy, or on G₀W₀'s levels from ωB97X-D3(BJ). Both have core potentials beyond Ne. On 1 measured peak cross section of a transition metal's compound, BEB on Hartree–Fock's levels is off by 0.30 Å² (2.0%), but that is too few to judge."], "members": [{"member": "MoEt", "BEB on Hartree–Fock's levels": 12.1, "BEB on G₀W₀'s levels": 14.1}, {"member": "Mo(O)Et", "BEB on Hartree–Fock's levels": 11.6, "BEB on G₀W₀'s levels": 13.5}, {"member": "MoO2Et", "note": "MoO2Et has 1 further Mo–H contact at a bonding distance (2.01 Å).", "BEB on Hartree–Fock's levels": 11.8, "BEB on G₀W₀'s levels": 14.0}], "agreement": {"BEB on G₀W₀'s levels against BEB on Hartree–Fock's levels": {"on_each_member's_sign": {"agree": 3, "disagree": 0}, "on_each_pair's_order": {"agree": 3, "disagree": 0}, "mean_difference": 2.03, "mean_absolute_difference_as_percent_of_the_mean_size": 17.2, "mean_absolute_difference_in_changes_between_members_as_percent_of_their_mean_size": 60.0}}}, {"quantity": "the mean static electronic polarisability, in Å³", "methods_and_checks": ["ωB97M-V without its VV10 term, in PySCF, with all electrons in x2c-TZVPPall and diffuse functions. The polarisability is the electronic part alone, from the dipole in small static fields. The check that follows covers only the members that are marked as within it. On 16 measured polarisabilities (of hydrides, halides, three metallocenes and OsO4), ωB97M-V is off by a mean of 0.31 Å³ (3.6%), which passes the limit of 6% that was set beforehand, as do its trends."], "members": [{"member": "MoEt", "ωB97M-V": 14.4}, {"member": "Mo(O)Et", "ωB97M-V": 11.5}, {"member": "MoO2Et", "note": "MoO2Et has 1 further Mo–H contact at a bonding distance (2.01 Å).", "ωB97M-V": 10.3}]}]}